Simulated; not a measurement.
{"formula": "C10H10N6O", "space_group": "C2/c", "property": "Bader charges", "method": {"name": "r²SCAN+rVV10, with Bader's analysis of the density", "program": "our DFT code", "known_error": "In our tests on over 100 crystals, our DFT code's and VASP's mean charges of an element differed by 0.01 e in the median, and by about 0.3 e at most, in perchlorates, where our DFT code's match a calculation with all the electrons."}, "notes": ["Sites are numbered by element in the order of the structure's list, and are given only where an element's atoms differ by 0.05 e or more.", "A Bader charge is not an oxidation state: in a salt it's usually smaller, and in an alloy it also counts how the atoms share the space.", "Our own script averages the atoms' charges, and gives any maximum of the density on a bond between two like atoms of a non-metal or metalloid to those atoms.", "The remaining notes are on the crystal's structure and ground state.", "In a crystal of molecules, the gap in r²SCAN+rVV10 was typically 35 to 45% narrower than by G₀W₀ in our tests."], "structure": {"cell": {"a": 13.612, "b": 9.368, "c": 7.896, "beta": 100.22}, "sites": [["C", "8f", 0.0214, 0.1459, -0.0033], ["C", "8f", 0.0651, 0.1003, 0.4503], ["C", "8f", 0.0859, 0.045, 0.9478], ["C", "8f", 0.1871, 0.213, 0.8042], ["C", "8f", 0.2386, 0.4821, 0.0992], ["H", "8f", 0.0389, 0.2588, -0.0044], ["H", "8f", 0.0522, 0.4856, 0.2209], ["H", "8f", 0.1145, 0.1763, 0.4044], ["H", "8f", 0.13, 0.2941, 0.7758], ["H", "8f", 0.2243, 0.4168, 0.5345], ["O", "4e", 0, 0.5478, 0.25], ["N", "8f", 0.1737, 0.0904, 0.8905], ["N", "8f", 0.1765, 0.4097, 0.1748], ["N", "8f", 0.224, 0.2854, 0.2374]], "relaxed_in": "r²SCAN+rVV10", "starting_structure": "a measured one from the Crystallography Open Database"}, "values": {"mean_charges_e": {"C": 0.49, "H": 0.24, "O": -1.27, "N": -0.99}, "charges_of_unlike_sites_e": {"C1": 0.0, "C2": -0.01, "C3": 0.33, "C4": 1.04, "C5": 1.07, "H1": 0.12, "H2": 0.61, "H3": 0.12, "H4": 0.18, "H5": 0.16, "N1": -1.39, "N2": -0.8, "N3": -0.79}, "mean_basin_volumes_Å3": {"C": 9.3, "H": 4.8, "O": 22.2, "N": 13.4}}, "ground_state": {"method": "r²SCAN+rVV10", "program": "our DFT code", "energy_above_hull_meV_per_atom": 241, "magnetic_order": "none"}, "notes_on_the_results": {"notes": ["The remaining notes are on the crystal's structure and ground state.", "Its volume ends 7% smaller than in the measured structure from which it began. The calculation leaves out thermal and zero-point expansion."]}, "run_times": {"this_property": ["Our DFT code, r²SCAN+rVV10 single point with Bader charges (54 atoms, 80 k-points): 22 s on 16 vCPUs (AMD EPYC)."]}}